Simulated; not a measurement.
{"formula": "NaLi2SbBr6", "space_group": "R3", "property": "orbital make-up of the electronic states", "method": {"name": "r²SCAN+rVV10, with Löwdin's projections of the states", "program": "our DFT code", "known_error": "In our tests on 61 crystals, our DFT code and VASP agreed within 0.05 eV on a centre and 1 point on a share nine times in ten, but another choice of orbitals often changes a share by 10 to 60% of itself, and typically moves a centre by 0.1 eV, or by 0.3 for an early metal's d and 0.7 for a metal's p."}, "notes": ["Our DFT code projects the states on free atoms' orbitals, made orthogonal by Löwdin's method, and our own script averages over energy, so counts and shares are approximate.", "A shell's centre is the mean energy of the middle 80% of its filled states, over all its element's atoms, and its marks are the means around their 10% and 90% points. Its count includes its share of the bonds, so a formally empty shell has one too.", "Energies are from the valence-band top, and states are counted down to −17 eV. A shell may have gaps between its marks, so its centre is a mean and needn't be a level. Weight in a distant band can pull a mark far out, and the centre too.", "The shares of the highest filled and the lowest empty state are means over any states that are degenerate with them. Those within 0.3 eV can differ, since a flatter band nearby can outweigh that state.", "The rest of the states lies in shells that aren't named, such as most elements' outer s, or in no orbital, as between the atoms. Most metals' empty p shells aren't projected on, so their neighbours' counts and shares take in part of that weight.", "These states are calculated without spin–orbit coupling, which would split Br 4p and Sb 5p.", "The remaining notes are on the crystal's structure and ground state.", "The gap of a halide in r²SCAN+rVV10 is typically 25 to 35% too narrow, by our tests.", "With spin–orbit coupling a gap in r²SCAN+rVV10 is usually too narrow, so it needn't be nearer the real one than the gap without."], "structure": {"cell": {"a": 6.999, "c": 19.071}, "sites": [["Na", "3a", 0, 0, 0], ["Li", "3a", 0, 0, 0.1895], ["Li", "3a", 0, 0, 0.7058], ["Sb", "3a", 0, 0, 0.5121], ["Br", "9b", 0.0271, 0.3424, 0.7711], ["Br", "9b", 0.0449, 0.7033, 0.2695]], "relaxed_in": "r²SCAN+rVV10", "starting_structure": "a calculated one from the Alexandria database"}, "values": {"filled_shells": {"Sb 5s": {"electrons_per_atom": 2.0, "centre_eV": -7.44, "lower_mark_eV": -11.0, "upper_mark_eV": -0.1}, "Sb 5p": {"electrons_per_atom": 2.1, "centre_eV": null, "lower_mark_eV": null, "upper_mark_eV": -2.7}, "Br 4p": {"electrons_per_atom": 5.5, "centre_eV": -1.87, "lower_mark_eV": -3.6, "upper_mark_eV": -0.8}}, "shares_within_0.3_eV_of_the_valence_band_top_percent": {"Br 4p": 81, "Sb 5s": 17, "the rest": 1}, "shares_within_0.3_eV_of_the_conduction_band_bottom_percent": {"Sb 5p": 59, "Br 4p": 28, "the rest": 13}, "shares_of_the_highest_filled_state_percent": {"Br 4p": 83, "Sb 5s": 15, "the rest": 1}, "shares_of_the_lowest_empty_state_percent": {"Sb 5p": 56, "Br 4p": 25, "the rest": 18}}, "ground_state": {"method": "r²SCAN+rVV10", "program": "our DFT code", "energy_above_hull_meV_per_atom": 21, "magnetic_order": "none"}, "notes_on_the_results": {"notes": ["Part of Sb 5p lies far down, among the s bands, which pull its lower mark down to −12.1 eV, and can pull its centre too, which comes out at −4.30 eV, so neither is given as a value."]}, "run_times": {"this_property": ["Our DFT code, r²SCAN+rVV10 single point with density of states (10 atoms, 5×5×5 k-mesh, 10×10×10 k-mesh for the density of states): 45 s on 16 vCPUs (Intel Xeon)."]}}